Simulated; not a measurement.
{"property": "XPS core-level shifts at a defect", "host": "monoclinic HfO₂", "formula": "HfO2", "space_group": "P2_1/c", "defect": "B on a site of Hf", "symbol": "B_Hf(-1)", "charge": -1, "series": ["Core-level shifts of the host's atoms around a guest on a site of Hf in monoclinic HfO₂"], "method": "Every value is calculated by DFT, and not measured, in the plane-wave PAW program VASP 6.6.1. The cell has 144 sites, on a lattice from r²SCAN in our DFT code, with one mean-value k-point, a cutoff of 410 eV and the PAW files B_GW, Hf_sv_GW and O. The start is the lowest state of this charge in an earlier search of many sites, shapes and spins, in r²SCAN and HSE06. Its relaxation is in the meta-GGA r²SCAN, as a closed shell. That state's bonds, charges and core levels are used to choose at most three atoms, within 5.5 Å of the defect. On that structure, r²SCAN, the screened hybrid HSE06 and the GGA PBEsol give each one's binding energy as the difference of two total energies (ΔSCF), without and with a whole core hole. Its electron leaves the cell, the valence electrons relax, and the atoms and the other core electrons are held. The hole has no spin, and there is no spin–orbit coupling. Such an energy holds a constant of the PAW file, so only its shift is given, from a reference in the same supercell. Our own code aligns each cell with the perfect one by its far atoms' core levels, and takes out the potential of a charged defect's images, as Kumagai and Oba's point charges (Phys. Rev. B 89, 195205) in the crystal's calculated static permittivity. Bader charges are from critic2, with the smooth valence density summed in the whole density's basins, so they can differ from all-electron ones. The warm-ups start from neutral atoms' density, which in a charged cell draws a harmless warning from VASP's mixer (BRMIX).", "definitions": "A positive shift is to a higher binding energy. It's that between two peaks of one sample, with one Fermi level, in the limit of few defects. A defect that moves the Fermi level also moves all the peaks together, which isn't counted. A charged defect's own potential is counted, with no screening by free carriers or by a nearby defect of the other sign. The initial-state part is from the Kohn–Sham core level in the ground state, and the screening part is the rest, which is negative where the electrons screen the hole better than at the reference. The final state is the one that an SCF with a closed shell reached, and there are no satellites, widths or intensities. Few atoms lie beside a dilute defect, so a shift doesn't show that its peak could be seen. A small v is a vacancy.", "lab_check": "This method missed its lab check, whose mark was a mean miss of 25%. On 36 shifts of a host's atom with one or two known bonds changed, r²SCAN's mean miss was 0.63 eV, or 56% of the measured shifts' mean size (59% in HSE06 and 52% in PBEsol). Of the 34 that were measured at 0.3 eV or more, it gave 33 the right sign and 1 almost no shift, but it gave the smaller shift of Si–H in silicon the wrong sign. All are lines of O, C, Si, Ge or As, so no metal's line was checked, and none was measured at a lone defect in a bulk crystal. They are of the same bond at a surface, at an interface or in a film, where its strain, screening and charge differ. Our shift was too large in 13 of the 14 where our defect was charged (mostly O–H), and too small in 15 of the 22 where it was neutral. On 6 shifts between two forms of a guest, mostly in heavily doped or implanted samples, r²SCAN's mean miss was 2.55 eV (89%), with every sign right. Most of that miss is from two shifts in SiO₂ between forms of opposite charge, which it made about 2.5 times too large.", "known_error": "In our tests in r²SCAN, a cell about twice as large moved 35 shifts at 16 charged defects by a mean 0.02 eV (1.5% of their mean size) and at most 0.08, and 12 shifts at 6 neutral ones by a mean 0.04 eV (6%) and at most 0.15, at a deep defect in silicon. A cutoff of 600 eV with harder PAW files for the light elements moved 20 shifts by a mean 0.01 eV (0.7%). Like atoms' core levels in the perfect cells differ by up to 0.04 eV, and mostly by under 0.01, so a shift of under 0.1 eV means little. Searching 47 defects again, with three times the random moves, found a state that was over 0.1 eV lower at 5 of their 154 stable charges (3%), all in oxides.", "notes": ["B's own line isn't given, as this defect is the reference for B's other forms in this crystal.", "In our tests on a few gas molecules, this PAW file for Hf, with its frozen core, made Hf 4f shifts from the HfO₂ molecule's line about 0.3 eV (19%) larger than all-electron ΔSCF's in PySCF."], "lines": [{"line": "O 1s", "atom": "O2", "which": "the O whose bonds the defect changes most, or one of several such, which is on or near a site of its own, 1.4 Å from the nearest part of the defect", "neighbours_in_r²SCAN": "1 B at 1.36 Å and 2 Hf at 2.15 to 2.23 Å", "Bader_charge_in_r²SCAN_e": -1.5, "against": "the line of O on the same kind of site in the perfect crystal", "shift_eV": {"r²SCAN": 1.15, "HSE06": 1.15, "PBEsol": 1.06}, "shift_from_the_mean_line_of_all_its_sites_eV": {"r²SCAN": 0.91, "HSE06": 0.89, "PBEsol": 0.82}, "agreement_between_methods": "The three methods agree on the sign. They span 0.09 eV, or 8% of their mean size.", "parts_in_r²SCAN_eV": {"initial_state": 0.53, "screening": 0.62}, "alignment_and_images_included_in_r²SCAN_eV": -0.31, "reference_sites_in_r²SCAN": [{"share": 0.5, "neighbours": "4 Hf at 2.14 to 2.25 Å", "Bader_charge_e": -1.35, "shift_from_the_mean_eV": 0.24}, {"is_this_atom's": true, "share": 0.5, "neighbours": "3 Hf at 2.04 to 2.14 Å", "Bader_charge_e": -1.29, "shift_from_the_mean_eV": -0.24}]}, {"line": "Hf 4f", "atom": "Hf9", "which": "the Hf whose bonds the defect changes most, or one of several such, which is on or near a site of its own, 2.6 Å from the nearest part of the defect", "neighbours_in_r²SCAN": "7 O at 2.00 to 2.30 Å and 1 B at 2.55 Å", "Bader_charge_in_r²SCAN_e": 2.61, "against": "the line of Hf in the perfect crystal", "shift_eV": {"r²SCAN": 0.07, "HSE06": 0.08, "PBEsol": 0.05}, "agreement_between_methods": "The three methods agree that it's within 0.1 eV of zero. They span 0.03 eV.", "parts_in_r²SCAN_eV": {"initial_state": 0.07, "screening": 0.0}, "alignment_and_images_included_in_r²SCAN_eV": -0.3, "reference_sites_in_r²SCAN": [{"neighbours": "7 O at 2.04 to 2.25 Å", "Bader_charge_e": 2.65}]}, {"line": "O 1s", "atom": "O5", "which": "of the O at and around the defect, the one with the largest initial-state shift, which is on or near a site of its own, 2.3 Å from the nearest part of the defect", "neighbours_in_r²SCAN": "3 Hf at 2.06 to 2.11 Å", "Bader_charge_in_r²SCAN_e": -1.28, "against": "the line of O on the same kind of site in the perfect crystal", "shift_eV": {"r²SCAN": -1.02, "HSE06": -1.06, "PBEsol": -0.98}, "shift_from_the_mean_line_of_all_its_sites_eV": {"r²SCAN": -0.78, "HSE06": -0.8, "PBEsol": -0.74}, "agreement_between_methods": "The three methods agree on the sign. They span 0.08 eV, or 8% of their mean size.", "parts_in_r²SCAN_eV": {"initial_state": -0.99, "screening": -0.03}, "alignment_and_images_included_in_r²SCAN_eV": -0.3, "reference_sites_in_r²SCAN": [{"is_this_atom's": true, "share": 0.5, "neighbours": "4 Hf at 2.14 to 2.25 Å", "Bader_charge_e": -1.35, "shift_from_the_mean_eV": 0.24}, {"share": 0.5, "neighbours": "3 Hf at 2.04 to 2.14 Å", "Bader_charge_e": -1.29, "shift_from_the_mean_eV": -0.24}]}], "structure_in_r²SCAN": {"shape": "One B lies between the sites, with 3 O at 1.36 to 1.40 Å and 1 Hf at 2.55 Å. A 7-fold site of Hf is empty, 1.27 Å from the B.", "largest_force_eV_per_Å": 0.03, "triplet_above_the_closed_shell_at_this_structure_and_k_point_eV": 4.73, "nearest_and_most_shifted_atoms": {"columns": "atom, x, y and z (Å from the defect's middle), Bader charge (e), and initial-state shift (eV; Hf 4f and O 1s) from its own site in the perfect crystal, or for one of the defect's own atoms from its reference", "rows": ["B1 0.584 -0.205 0.142 +2.35 –", "O2 0.644 -1.180 -0.810 -1.50 +0.53", "O3 1.202 1.027 0.058 -1.48 +0.60", "O4 0.281 -0.539 1.469 -1.47 +0.63", "O5 -1.311 1.775 -1.681 -1.28 -0.99", "O6 -2.305 -1.022 0.986 -1.30 -0.89", "O7 -1.792 1.871 1.118 -1.28 -0.84", "O8 -1.816 -0.952 -1.900 -1.29 -0.84", "Hf9 1.954 0.665 2.111 +2.61 +0.07", "O10 2.991 -0.939 0.834 -1.36 -0.07", "Hf11 2.373 -2.436 -0.579 +2.63 -0.03", "Hf12 -1.064 -1.941 2.425 +2.66 -0.02", "Hf13 -2.754 -2.300 -0.560 +2.66 -0.37", "Hf14 -2.759 2.737 -0.570 +2.65 -0.45", "Hf15 -0.202 -1.911 -2.743 +2.66 -0.11", "Hf16 -3.192 0.626 1.991 +2.65 -0.43"]}, "primitive_cell_Å": ["5.1136 0.0000 -0.0068", "0.0000 5.1816 0.0000", "-0.8647 0.0000 5.2237"], "supercell_matrix": [[-1, 2, -1], [1, 2, 1], [2, -1, -1]], "nearest_image_Å": 12.4}, "run_times": ["r²SCAN relaxation in VASP, with core levels and a triplet's single point (144 atoms): 1,191 s on 16 vCPUs (AMD EPYC).", "r²SCAN relaxation of the perfect cell in VASP, with core levels and Bader charges (144 atoms): 341 s on 16 vCPUs (AMD EPYC).", "r²SCAN single point in VASP, and its Bader charges in critic2, 2 runs (144 atoms): 178 to 274 s each on 16 vCPUs (AMD EPYC, Intel Xeon).", "r²SCAN single points without a core hole and with each, in VASP, from a semilocal warm-up, 3 runs (144 atoms): 580 to 1,063 s each on 16 vCPUs (AMD EPYC).", "HSE06 single point without a core hole, in VASP, from a semilocal warm-up, 2 runs (144 atoms): 1,096 to 1,794 s each on 16 vCPUs (Intel Xeon).", "HSE06 single point with a core hole, in VASP, from a semilocal warm-up, 6 runs (144 atoms): 1,254 to 2,070 s each on 16 vCPUs (AMD EPYC, Intel Xeon).", "PBEsol single points without a core hole and with each, in VASP, from a semilocal warm-up, 3 runs (144 atoms): 370 to 574 s each on 16 vCPUs (AMD EPYC, Intel Xeon).", "PBEsol single point without a core hole, in VASP, from a semilocal warm-up (144 atoms): 222 s on 16 vCPUs (AMD EPYC)."]}